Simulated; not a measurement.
{"formula": "Pb(OH)2", "space_group": "Cm", "property": "relaxed structure and formation energy", "method": {"name": "r²SCAN", "program": "dft", "known_error": "On oxides and halides in our tests, it missed measured formation enthalpies by 0.07 eV per atom and volumes by 1% on average. Its competing phases and elements may have used any of our builds. Put on one zero, their energies agreed within 0.13 meV per atom in nine of ten, but about one magnetic run in fifty ended in another state."}, "notes": ["The values with spin–orbit coupling rest on a further run, with no atom moved. All the others leave it out. In our tests on four compounds of Pb, formation energies lay 0.12 eV per atom below measured enthalpies on average without the coupling, and 0.03 below with it.", "The hull is built from a list of measured and predicted phases of these elements, in the same method. Most of those were relaxed by a learned potential and then loosely by DFT, which in a few left the potential's cell as it was.", "Without spin–orbit coupling, which lowers free atoms of Tl, Pb, Bi and Po, the cohesive energy is too high.", "The formation energy leaves out zero-point energy, which matters with so much hydrogen.", "A label such as O1 counts that element's sites, in the structure's order.", "The formation energy is relative to fcc Pb, O₂ molecules and H₂ molecules.", "The gap in r²SCAN is typically 20 to 30% too narrow, by our tests.", "With spin–orbit coupling a gap in r²SCAN is usually too narrow, so it needn't be nearer the real one than the gap without."], "values": {"formation_energy_eV_per_atom": -1.071, "energy_above_hull_meV_per_atom": 62, "cohesive_energy_eV_per_atom": 3.7, "band_gap_eV": 2.68, "gap_is_direct": false, "least_direct_gap_eV": 3.04, "density_g_per_cm3": 6.53, "volume_Å3_per_atom": 12.28, "magnetic_order": "none", "formation_energy_with_spin_orbit_eV_per_atom": -1.008, "band_gap_with_spin_orbit_eV": 2.44, "least_direct_gap_with_spin_orbit_eV": 2.8, "dimensions_of_bonding": 3, "is_polar": true, "nearest_neighbours_Å": {"O–H": 0.97, "Pb–O": 2.37}, "neighbours": {"Pb": "6 O at 2.37 to 2.86 Å [PbO₆ octahedron, uneven bonds, angles 70 to 110°]", "O1": "1 H at 0.98 Å and 4 Pb (2 at 2.51 and 2 at 2.86 Å, the nearest two 89° apart)", "O2": "1 H at 0.97 Å and 2 Pb at 2.82 Å (Pb–O–Pb 77°)", "O3": "1 H at 1.00 Å and 3 Pb (1 at 2.37, 1 at 2.43 and 1 at 2.67 Å)", "H1": "1 O at 0.98 Å, facing 1 O at 2.00 Å (O–H···O 165°)", "H2": "1 O at 0.97 Å, facing 1 O at 2.87 Å (O–H···O 169°, beyond van der Waals contact)", "H3": "1 O at 1.00 Å, facing 1 O at 1.74 Å (O–H···O 175°)"}, "shortest_distances_of_other_pairs_Å": {"Pb–Pb": 3.5}, "lowest_mixture_of_other_formulas": [{"formula": "Pb3O2(OH)2", "space_group": "P-42_1c", "share_of_atoms": 0.6, "formation_energy_eV_per_atom": -1.191, "structure_is_from": "the Materials Project"}, {"formula": "H2O", "space_group": "Cmc2_1", "share_of_atoms": 0.4, "formation_energy_eV_per_atom": -1.045, "structure_is_from": "the Materials Project"}], "energy_above_that_mixture_meV_per_atom": 62}, "measured": ["Measured on Pb(OH)2 (phase not stated): density 5.69 g/cm³.", "Measured on Pb(OH)2 (phase not stated): formation enthalpy -515.9 kJ/mol (298 K).", "Measured on Pb(OH)2 (orthorhombic): formation enthalpy -514.6 kJ/mol (298 K)."], "structure": {"cell": {"a": 7.104, "b": 11.303, "c": 3.82, "beta": 126.82}, "sites": [["Pb", "4b", 0, 0.155, 0], ["O", "2a", 0.1171, 0, 0.6946], ["O", "2a", 0.6184, 0, 0.4585], ["O", "4b", 0.4056, 0.2039, 0.4375], ["H", "2a", 0.2882, 0, 0.9092], ["H", "2a", 0.6432, 0, 0.2359], ["H", "4b", 0.486, 0.1287, 0.4628]], "relaxed_in": "r²SCAN", "before_relaxation": {"source": "a calculated one from the Open Quantum Materials Database", "space_group": "Cm", "cell": {"a": 6.608, "b": 11.317, "c": 3.662, "beta": 121.34}, "sites": [["Pb", "4b", 0, 0.1558, 0], ["O", "2a", 0.121, 0, 0.5998], ["O", "2a", 0.6191, 0, 0.5227], ["O", "4b", 0.4109, 0.2031, 0.4111], ["H", "2a", 0.2944, 0, 0.7527], ["H", "2a", 0.6548, 0, 0.2952], ["H", "4b", 0.4908, 0.1218, 0.4563]]}}, "notes_on_the_results": {"notes": ["DFT reaches this structure both by itself and after a learned potential has taken the relaxation's first steps. No distortion of lower symmetry was looked for, except any that an order of spins or orbitals brings, so the crystal may be unstable against one.", "Through its 6 O, Pb shares a face with 1 Pb, edges with 2 Pb, and corners with 6 Pb (Pb–O–Pb 111 to 150°).", "Another structure of this formula, one from the Materials Project in space group Pnma, lies 28 meV per atom above the crystal.", "No moments survive from a start with parallel spins.", "The band gap is indirect, from a point near k = (1, 0.36, −0.5) to a point near k = (0.5, 0.01, −0.01). The least direct gap lies at a point near k = (0.52, 0, −0.01). Here k is in the reciprocal axes of the conventional cell."]}, "run_times": {"relaxation_and_ground_state": ["The learned potential PET-MAD, first guess at the structure, which DFT may not use (10 atoms): 18 s on 4 vCPUs (AMD EPYC).", "r²SCAN single point, 3 runs (10 atoms): from 9 s (45 k-points) to 25 s (72 k-points, spin-polarised) on 4 vCPUs (Intel Xeon), summing to 55 s.", "r²SCAN relaxation, 3 runs (10 atoms): from 29 s (54 k-points, 8 steps) to 57 s (72 k-points, 14 steps) on 4 vCPUs (Intel Xeon), summing to 2.0 min.", "r²SCAN relaxation (10 atoms, 320 k-points, 2 steps): 10 s on 16 vCPUs (Intel Xeon).", "r²SCAN single point with band energies, 3 runs (10 atoms, 72 k-points): from 17 s (bands at 44 k-points) to 32 s (bands at 162 k-points) on 4 vCPUs (Intel Xeon), summing to 68 s.", "r²SCAN+SOC single point with band energies, 2 runs (10 atoms, 45 k-points): 4 s (bands at 13 k-points) and 11 s (with a search for the band edges over many further k-points) on 16 vCPUs (Intel Xeon).", "Together these used 24 vCPU-minutes."]}}